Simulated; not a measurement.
{"formula": "Ti4MnCo", "space_group": "P4/mmm", "property": "optical response and colour of a metal", "method": {"name": "r²SCAN", "program": "dft", "known_error": "In our tests on 21 metals, its reflectance near 633 nm missed the measured one by 4 percentage points in the median, but by 19 to 28 in copper, TiN and AuAl₂, and in an earlier test by 38 in VN."}, "notes": ["The spectrum is that of independent particles, without local fields or spin–orbit coupling. The free electrons' damping isn't calculated, but taken as 0.1 eV. The transitions between bands are smeared by 0.1 eV, and their lifetimes, which would smooth peaks and dips, are left out.", "A reflectance is a flat surface's at normal incidence, and the colour is that of its mirror reflection in daylight. They and ε are means over polarisations. The film is free-standing and has that mean ε, and the sunlight is AM1.5G. The sphere is far smaller than the wavelength, and a value for a range is a mean over photon energy. The dip is the lowest clear local minimum from 390 to 750 nm, and its place is only rough.", "These are the figures of the magnetic order that is given, and can change much with that order. The plasma energy and colour can be far off if the moments are false.", "The lowest plasmon is taken as the first energy at which ε₁ rises through zero with an ε₂ under 2, or under 5 if that zero is sharp. The strongest peak of energy loss can lie far higher. Over 8 eV ε₁ often grazes zero, so the plasmon can be many eV wide, and another zero could have counted. Its energy hasn't been tested against measurement.", "The remaining notes are on the crystal's structure and ground state.", "r²SCAN puts the magnetic metals Cr, Fe and Co too low in energy beside many of their compounds, so one that has been made can seem unstable, most of all where that element is among its competing phases.", "r²SCAN can give a metal moments that are too large, or that the real one lacks, and can choose the wrong order."], "caution": "The crystal's structure or ground state is in some doubt; see the notes after the results.", "structure": {"cell": {"a": 2.952, "c": 10.587}, "sites": [["Ti", "2g", 0, 0, 0.357], ["Ti", "2h", 0.5, 0.5, 0.1744], ["Mn", "1a", 0, 0, 0], ["Co", "1d", 0.5, 0.5, 0.5]], "relaxed_in": "r²SCAN", "starting_structure": "a calculated one from the Alexandria database"}, "values": {"unscreened_plasma_energy_of_free_electrons_eV": 4.02, "least_unscreened_plasma_energy_over_polarisations_eV": 3.02, "polarisation_of_plasmon_and_onset": "across c", "lowest_plasmon_eV": 16.35, "interband_onset_eV": null, "reflectance_percent": {"450 nm": 50, "550 nm": 55, "633 nm": 56, "650 nm": 57}, "permittivity_at_633_nm": {"ε1": 0.56, "ε2": 24}, "dip_in_reflectance": {"wavelength_nm": 400, "reflectance_percent": 48}, "interband_ε2": {"0.5 eV": 54, "0.75 eV": 34, "1 eV": 29, "1.25 eV": 30, "1.5 eV": 27, "2 eV": 23, "3 eV": 16, "5 eV": 8.0}, "colour_CIELAB": {"L*": 79, "a*": -1, "b*": 4, "C*": 4}, "sunlight_absorbed_by_an_opaque_piece_percent": 43, "daylight_through_a_10_nm_film_percent": 20, "width_of_hyperbolic_range_eV": 0.0, "absorption_of_a_small_sphere_in_water_um2_per_um3": {"400 to 700 nm": 13, "700 to 1350 nm": 4.8}, "mean_interband_ε2_from_800_to_2500_nm": 33}, "ground_state": {"method": "r²SCAN", "program": "dft", "energy_above_hull_meV_per_atom": 62, "magnetic_order": "ferromagnetic", "kind_of_order_is_decided_in_this_method": false}, "notes_on_the_results": {"notes": ["The free electrons' plasma energy is 4.02 eV (4.4 across c and 3.0 along c). The plasmon is given for light polarised across c, where the crystal conducts best. That polarisation's ε₁ first rises through zero at 1.02 eV, but with an ε₂ of 27 that is too damped to count as a plasmon. The lowest zero that is sharp, or has little loss, is the plasmon at 16.35 eV.", "For light polarised across c, the ε₂ of the transitions between bands is already over 1 at 0.3 eV, the lowest energy that is looked at, so no onset is given. A clear window, in which it stays under 1 just above the plasmon, is looked for only where the plasmon lies under 5 eV.", "At 633 nm, depending on the polarisation, it reflects 58% across c and 54% along c, a contrast of 4 points.", "The absorption of a small sphere of it in water has no strong, clear peak between 0.5 and 5 eV, but rises to 57 μm² per μm³ by 5 eV. The sphere's plasmon needs ε₁ near −3.5 and a small ε₂.", "From 3.35 eV to 3.73 eV, ε₁ is negative for one polarisation and positive for another, and that is the widest of several such stretches. But to count as hyperbolic it has to be larger in size than ε₂ in both, and no such range is 0.05 eV wide. Within that stretch it comes nearest at 3.54 eV, where ε is −2.7 + 18i across c and 2.5 + 18i along c.", "The remaining notes are on the crystal's structure and ground state.", "The magnetic order is undecided, since the lowest states are too close to rank with confidence."]}, "run_times": {"this_property": ["r²SCAN single point with independent-particle optics (6 atoms, 972 k-points, 103 bands, k·p interpolation between the k-points, spin-polarised): 2.5 min on 4 vCPUs (AMD EPYC)."]}}